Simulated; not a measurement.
{"formula": "Sc2NiIn2Sn4", "space_group": "Cmmm", "property": "Mössbauer parameters", "of": {"nucleus": "119Sn"}, "method": {"name": "r²SCAN", "program": "dft", "known_error": "In our tests its isomer shifts missed 27 measured ones by 0.12 mm/s on average, and its splittings were typically a quarter off, and too large for tin(II)."}, "notes": ["The parameters are for atoms at rest. Velocities are for the γ ray of 23.87 keV. The splitting has the sign of eQVzz, for the excited level's tabulated quadrupole moment Q of −132 mb (Stone, IAEA, INDC(NDS)-0833, 2021). A site's number counts its element's sites in the structure's order.", "The isomer shift is against CaSnO₃ or SnO₂, from the density at the nucleus by a straight line that is fitted to the measured shifts of 27 sites. How well it ranks similar crystals hasn't been tested.", "Spin–orbit coupling is left out, which can move the gradients at and beside In and Sn. In our tests it moved some heavy elements' by next to nothing, and Bi's in Bi₂Se₃ by over half."], "values": {"sites": {"Sn1": {"isomer_shift_mm_per_s": 2.01, "quadrupole_splitting_mm_per_s": -0.45, "Vzz_1e21_V_per_m2": 5.18, "asymmetry": 0.5, "Vzz_axis": "along a"}, "Sn2": {"isomer_shift_mm_per_s": 2.09, "quadrupole_splitting_mm_per_s": -1.47, "Vzz_1e21_V_per_m2": 16.2, "asymmetry": 0.76, "Vzz_axis": "along b"}}, "mean_isomer_shift_mm_per_s": 2.05}, "structure": {"cell": {"a": 4.244, "b": 22.011, "c": 4.274}, "sites": [["Sc", "4i", 0, 0.1831, 0], ["Ni", "2c", 0.5, 0, 0.5], ["In", "4j", 0, 0.073, 0.5], ["Sn", "4i", 0, 0.4283, 0], ["Sn", "4j", 0, 0.2974, 0.5]], "relaxed_in": "r²SCAN", "starting_structure": "a calculated one, made by putting other elements into a structure from the Materials Project or the Crystallography Open Database and relaxing it with the learned potential PET-OMat"}, "ground_state": {"method": "r²SCAN", "program": "dft", "energy_above_hull_meV_per_atom": 12, "magnetic_order": "none"}, "notes_on_the_results": {"notes": ["By Löwdin's projections, Sn1's valence shell holds 1.38 s and 2.71 p electrons, of which the p orbital along the axis of Vzz holds 0.86 electrons, and the two across it 0.92 each on average; Sn2's valence shell holds 1.46 s and 2.92 p electrons, of which the p orbital along the axis of Vzz holds 0.82 electrons, and the two across it 1.05 each on average. These counts move charge from anions to cations, so they compare only between sites with like neighbours, and to about 0.03 electron. In our tests such counts followed large changes of a gradient, but not always those of about 10%. In a few test crystals an s electron was worth about +3.6 mm/s of shift, and a p electron −0.4."]}, "run_times": {"this_property": ["r²SCAN single point with electric field gradients, 2 runs (9 atoms): 17 s (900 k-points) and 27 s (2,160 k-points) on 16 vCPUs (AMD EPYC).", "r²SCAN single point (9 atoms, 480 k-points): 35 s on 4 vCPUs (AMD EPYC).", "Together these used 14 vCPU-minutes."]}}